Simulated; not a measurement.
{"formula": "Sc5Si3", "space_group": "P6_3/mcm", "property": "relaxed structure and ground state", "method": {"name": "PBE+D3", "program": "dft", "in_general": "The crystal is relaxed with density functional theory in a plane-wave PAW code, using PBE+D3, with spin. That is PBE, a GGA functional, with the D3(BJ) correction for dispersion forces. DFT starts from a learned potential's guess (PET-MAD or PET-OMat) where that lies near the starting structure, and from the starting structure too where the guess goes far. A few collinear magnetic orders are tried wherever a moment survives, and the relaxation keeps the starting symmetry unless such an order lowers it. All this is at 0 K, for perfectly ordered crystals, without zero-point energy, spin–orbit coupling or a Hubbard U."}, "structure": {"cell": {"a": 7.807, "c": 5.725}, "sites": [["Sc", "4d", "1/3", "2/3", 0], ["Sc", "6g", 0.2407, 0, 0.25], ["Si", "6g", 0.6043, 0, 0.25]], "relaxed_in": "PBE+D3", "starting_structure": "a calculated one from the Materials Project", "before_relaxation": {"space_group": "P6_3/mcm", "cell": {"a": 7.895, "c": 5.845}, "sites": [["Sc", "4d", "1/3", "2/3", 0], ["Sc", "6g", 0.2415, 0, 0.25], ["Si", "6g", 0.6053, 0, 0.25]]}}, "values": {"volume_Å3_per_atom": 18.88, "density_g_per_cm3": 3.4, "formation_energy_eV_per_atom": -0.833, "band_gap_eV": 0.0, "magnetic_order": "none"}, "notes_on_the_results": {"notes": ["Relaxed Sc₅Si₃: space group P6_3/mcm, 16 atoms in the primitive cell, 18.88 Å³ per atom, 3.40 g/cm³", "Neighbours: Sc1 has 6 Si at 2.79 Å and 8 Sc (2 at 2.86 and 6 at 3.35 Å). Sc2 has 5 Si (2 at 2.70, 1 at 2.84 and 2 at 3.11 Å) and 10 Sc (2 at 3.25, 4 at 3.35 and 4 at 3.42 Å). Si has 9 Sc at 2.70 to 3.11 Å. The shortest Si–Si distance is 3.29 Å.", "Formation energy: −0.833 eV per atom, from hcp Sc (space group P6_3/mmc) and Si (space group Fd-3m).", "Magnetism: no moments. No lower state came from starting with parallel or opposed spins.", "Band gap (PBE+D3): none, so it is a metal. The density of states at the Fermi level, averaged over about 0.1 eV, is 0.64 per eV per atom."]}, "run_times": {"this_calculation": ["PBE+D3 single point, 11 runs (16 atoms): from 6 s (150 k-points, light settings) to 49 s (150 k-points, spin-polarised, light settings) on 4 vCPUs, summing to 3.8 min.", "PBE+D3 single point (16 atoms, 150 k-points, spin-polarised, light settings): 20 s on 16 vCPUs (Intel Xeon).", "PBE+D3 relaxation (16 atoms, 175 k-points, 6 steps): 18 s on 16 vCPUs (Intel Xeon).", "PBE+D3 single point with band energies (16 atoms, 175 k-points, bands at 96 k-points): 8 s on 16 vCPUs (AMD EPYC).", "s-dftd3, D3 dispersion energies at several volumes (16 atoms): 1 s on 4 vCPUs (AMD EPYC).", "Together these used 28 vCPU-minutes."]}}